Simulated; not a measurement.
{"formula": "La3NiGa3", "space_group": "C2/m", "property": "orbital make-up of the electronic states", "method": {"name": "r²SCAN, with Löwdin's projections of the states", "program": "our DFT code", "known_error": "In our tests on 61 crystals, our DFT code and VASP agreed within 0.05 eV on a centre and 1 point on a share nine times in ten, but another choice of orbitals often changes a share by 10 to 60% of itself, and typically moves a centre by 0.1 eV, or by 0.3 for an early metal's d and 0.7 for a metal's p."}, "notes": ["Our DFT code projects the states on free atoms' orbitals, made orthogonal by Löwdin's method, and our own script averages over energy, so counts and shares are approximate.", "A shell's centre is the mean energy of the middle 80% of its filled states, over all its element's atoms, and its marks are the means around their 10% and 90% points. Its count includes its share of the bonds, so a formally empty shell has one too.", "Energies are from the Fermi level, and states are counted down to −12 eV, or −17 for La 5d, Ga 4s and Ga 4p. A shell may have gaps between its marks, so its centre is a mean and needn't be a level. Weight in a distant band can pull a mark far out, and the centre too.", "Densities of states are of both spins, and are converged to about 5%, except beside narrow peaks and in dips. Those at the Fermi level are averaged over about 0.1 eV, so beside a steep edge they take in its tail.", "The rest of the states lies in shells that aren't named, such as most elements' outer s, or in no orbital, as between the atoms. Most metals' empty p shells aren't projected on, so their neighbours' counts and shares take in part of that weight.", "The d shell of La is wide enough to take in part of the neighbours' states, so its weight in the filled states and at the Fermi level can be too high.", "The f shell of La is empty in the free atom, so its count is mixed in from other states, and its weight in the filled states and at the Fermi level depends much on the projection."], "values": {"filled_shells": {"La 5d": {"electrons_per_atom": 2.1, "centre_eV": -1.69, "lower_mark_eV": -5.7, "upper_mark_eV": -0.2}, "La 4f": {"electrons_per_atom": 0.1, "centre_eV": -1.1, "lower_mark_eV": -3.8, "upper_mark_eV": -0.2}, "Ni 3d": {"electrons_per_atom": 8.8, "centre_eV": -1.76, "lower_mark_eV": -2.4, "upper_mark_eV": -1.0}, "Ga 4s": {"electrons_per_atom": 1.2, "centre_eV": -6.02, "lower_mark_eV": -7.5, "upper_mark_eV": -3.1}, "Ga 4p": {"electrons_per_atom": 2.2, "centre_eV": -1.68, "lower_mark_eV": -4.8, "upper_mark_eV": -0.3}}, "states_at_the_fermi_level_per_eV_per_atom": 0.77, "mean_states_per_eV_per_atom_in_ranges_from_the_fermi_level": {"−1.5 to 0 eV": 0.94, "−0.3 to 0 eV": 0.86, "0 to 0.3 eV": 0.85, "0 to 1.5 eV": 0.74}, "shares_at_the_fermi_level_percent": {"La 5d": 45, "Ga 4p": 32, "Ni 3d": 10, "La 4f": 5, "Ga 4s": 2, "the rest": 7}, "states_at_the_fermi_level_per_eV_per_atom_of_its_element": {"La 5d": 0.81, "La 4f": 0.087, "Ni 3d": 0.52, "Ga 4s": 0.029, "Ga 4p": 0.58}}, "structure": {"cell": {"a": 11.415, "b": 4.383, "c": 14.589, "beta": 108.75}, "sites": [["La", "4i", 0.0263, 0, 0.3903], ["La", "4i", 0.1078, 0, 0.9174], ["La", "4i", 0.2392, 0, 0.2364], ["Ni", "4i", 0.2621, 0, 0.6086], ["Ga", "4i", 0.3247, 0, 0.46], ["Ga", "4i", 0.4005, 0, 0.9254], ["Ga", "4i", 0.4577, 0, 0.7611]], "relaxed_in": "r²SCAN", "starting_structure": "a calculated one from the Alexandria database"}, "ground_state": {"method": "r²SCAN", "program": "our DFT code", "energy_above_hull_meV_per_atom": 58, "magnetic_order": "none"}, "notes_on_the_results": {"notes": ["Within 1.5 eV of the Fermi level the density of states, per eV and atom and averaged over about 0.1 eV, is highest (1.51) at the lower end of that range. Within 1.5 eV of the Fermi level it is lowest (0.46) at +0.95 eV."]}, "run_times": {"this_property": ["Our DFT code, r²SCAN single point with density of states (14 atoms, 9×9×9 k-mesh, 16×16×16 k-mesh for the density of states): 5.6 min on 16 vCPUs (AMD EPYC)."]}}